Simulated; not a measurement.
{"step": "Mo(PF)F* → MoF* + PF*", "face": "Mo(110)", "about": "Part of a network of reactions for the thermal atomic layer deposition of Mo on itself. The slab was cut from the crystal at rev-vdW-DF2's lattice (a = 3.149 Å), and is 6.7 Å thick, with its lowest 50% of atoms held. In rev-vdW-DF2's tests of this slab with Cl, CO and an adatom, a finer k-mesh than the energies' moved an energy of adsorption by up to 0.03 eV (1.5%), a wider cell (where the site was the same) by 0.02 eV (0.8%), and more held layers by 0.02 eV (0.9%), where the percentages are of those energies' mean size. ", "method": "Plane-wave PAW DFT in our DFT code. rev-vdW-DF2 made the structures and vibrations, from starts that learned potentials proposed, and r²SCAN+rVV10, optB88-vdW and RPBE are single points on those structures. optB88-vdW is close kin to rev-vdW-DF2, so their agreement shows little, and RPBE has no dispersion, so it binds large fragments too weakly. A star marks what is adsorbed. Each fragment is alone in its cell on a clean face, where a film that grows is crowded and rough. Energies are electronic, with no zero-point energy unless they say so. The slab is Mo64, with its lowest 32 atoms held, in a cell of 1.12 nm² by 22.5 Å, with a dipole correction. Its k-mesh is 2×2 shifted for structures and 3×3 for energies, which are extrapolated from a Gaussian smearing of 0.2 eV. Each energy had a search for lower electronic states. rev-vdW-DF2's also tested for a magnet, and the other methods have spin only where it found one. Wavenumbers are with the slab held still, so by the reduced mass the stretch of a bond to one of its atoms is too low, by up to about half where that atom is much the lighter. Reactants and products are each at their lowest found, and apart, from runs that aren't among those timed here. Atoms count as bonded within 1.22 times the sum of their covalent radii plus 0.1 Å, and hollows of different stacking aren't told apart.", "search": "The learned potential PET-MAD began 18 scans and 40 guesses with the bonds half made, and refined the lowest, which it also tried at 24 other places. Another learned potential climbed from 32 copies of the lowest tops. DFT tried 3 of the lowest paths, and a lower one may exist. Moves between sites and conformers are taken to be faster than the step. One calculator jumped between all these structures, which is the likely cause of any warning on its trajectory's energy.", "known_errors": ["Against 15 barriers of small molecules on Ru, Rh, Ir and NiAl, derived from measurements (three are those of functionals that match molecular beams, one of them RPBE), the mean absolute error was 0.41 eV (46% of the mean size) in rev-vdW-DF2, 0.50 (55%) in r²SCAN+rVV10, 0.35 (39%) in optB88-vdW and 0.16 (18%) in RPBE. On average rev-vdW-DF2 put the 7 from the gas 0.56 eV (77%) too low, the 5 splittings on the surface 0.29 eV (31%) too low and the 3 recombinations 0.28 eV (22%) too high. In rev-vdW-DF2, 29 differences between them of over 0.2 eV (0.87 on average) were 58% off, and 86% had the right sign. So rev-vdW-DF2 missed our pass mark (0.2 eV and 25%, with differences under 50% off and 85% right in sign). RPBE met it. Trends between faces are barely tested. No measured case had a halogen, a precursor or a large ligand, or was on Mo or a silicide.", "In all 26 whole reactions that were checked against tabulated enthalpies (of metal halides, carbonyls and RuO₄), all four methods put the way from the gaseous precursor to the film too far uphill, by a mean 1.6 to 1.9 eV a molecule (47% to 57% of the mean size). Their spread doesn't show this error, and how it's shared among the steps is unknown.", "A random 162 steps were searched again on PET-MAD alone, about three times as hard and from another seed. In rev-vdW-DF2 its top was over 0.1 eV lower (about 14% of a typical barrier) in 24, and that much higher in 11. Only 10 of the lower ones were converged saddles that lead to the products, and those were at most 0.5 eV lower.", "As a test of the program alone, VASP made r²SCAN+rVV10 single points on the same structures for 1099 steps of smaller fragments without spin. Its barriers differed from our DFT code's by a mean 0.004 eV (0.6% of their mean size), and by at most 0.03."], "outcome": "The top is a saddle that was converged on DFT's forces, with a negative curvature along its mode. DFT relaxations from its two sides gave the structures before and after it. Those could stop at 0.05 eV/Å, so either may be a shelf and no true minimum. The Mo–P distance is already 3.36 Å in the minimum before this saddle, which is past what counts as a bond. DFT also followed that first stretch, and its top lies 0.05 eV lower in rev-vdW-DF2.", "top_above_the_reactants_eV": {"rev-vdW-DF2": 0.88, "r²SCAN+rVV10": 0.94, "optB88-vdW": 0.86, "RPBE": 0.7, "range": "0.24 eV, 28% of their mean size (0.08 eV without RPBE)"}, "reaction_energy_eV": {"rev-vdW-DF2": 0.15, "r²SCAN+rVV10": 0.14, "optB88-vdW": 0.15, "RPBE": -0.05, "range": "0.20 eV, 163% of their mean size (0.01 eV without RPBE)", "signs": "differ, but only by RPBE's"}, "rates": {"about": "By transition-state theory, at kT/h over the highest in free energy of the top and the two sides, with no tunnelling, diffusion or count of equivalent paths. Where two fragments meet, a constant is per site, and is to be multiplied by both coverages. The adsorbate's atoms vibrate harmonically on a rigid slab, with imaginary modes and those under 50 cm⁻¹ raised to that, which understates the entropy of what is loosely bound.", "°C": [200, 300, 400], "forward": {"rev-vdW-DF2_zero_point_change_to_the_top_eV": 0.0, "rev-vdW-DF2_prefactor_over_the_top_at_300_°C_per_s": "1.1e+13", "log10_rate_constant_per_s": {"rev-vdW-DF2": [3.7, 5.3, 6.5], "r²SCAN+rVV10": [3.0, 4.8, 6.0], "optB88-vdW": [3.9, 5.5, 6.6], "RPBE": [5.6, 6.9, 7.8], "range": [2.6, 2.1, 1.8], "range_without_RPBE": [0.9, 0.7, 0.6]}}, "backward": {"rev-vdW-DF2_zero_point_change_to_the_top_eV": -0.01, "rev-vdW-DF2_prefactor_over_the_top_at_300_°C_per_s": "2.6e+12", "log10_rate_constant_per_s": {"rev-vdW-DF2": [4.7, 6.1, 7.0], "r²SCAN+rVV10": [3.9, 5.4, 6.5], "optB88-vdW": [4.9, 6.2, 7.1], "RPBE": [4.4, 5.8, 6.8], "range": [1.0, 0.8, 0.6], "range_without_RPBE": [1.0, 0.8, 0.6]}}}, "in_rev-vdW-DF2": {"apart": {"Mo(PF)F*": "Mo to 4 Mo; F to 1 Mo; P to 4 Mo", "MoF*": "Mo to 4 Mo", "PF*": "P to 4 Mo"}, "along_the_path": {"before": {"eV_against_the_top_on_the_structures_mesh": -0.42, "parting_Mo1–P4_Å": 3.36, "bonded": "Mo to 4 Mo; P to 4 Mo"}, "top": {"eV_against_the_top_on_the_structures_mesh": 0.0, "parting_Mo1–P4_Å": 4.18, "bonded": "Mo to 4 Mo; P to 4 Mo"}, "after": {"eV_against_the_top_on_the_structures_mesh": -0.65, "parting_Mo1–P4_Å": 5.24, "bonded": "Mo to 4 Mo; P to 4 Mo"}}, "at_the_top": {"bonds_to_the_slab_Å": {"Mo1–Mo(s)": [2.41, 2.42, 3.0, 3.01], "P4–Mo(s)": [2.36, 2.36, 2.65, 2.69]}, "own_bonds_Å": {"Mo1–F2": 1.9, "F3–P4": 1.61}, "bader_charge_e": -0.76, "bader_charges_e": {"Mo1": 0.58, "F2": -0.64, "F3": -0.79, "P4": 0.08}, "work_function_eV": {"clean": 4.84, "with_it": 5.59}, "d_band_centre_of_the_bonded_atoms_when_clean_eV": -0.21, "largest_move_of_a_slab_atom_Å": 0.3, "wavenumbers_cm-1": "65i 15 59 84 119 175 187 196 258 321 606 769", "structure_Å": "Mo1 0.00 0.00 1.88; F2 -0.35 -0.08 3.74; F3 3.28 2.64 3.26; P4 3.27 2.59 1.64; Mo(s) 0.55 -1.40 -0.01; Mo(s) -0.42 1.43 -0.01; Mo(s) 2.19 1.12 0.15; Mo(s) -2.10 -1.19 0.10; Mo(s) 1.50 3.87 0.07; Mo(s) 4.25 3.96 -0.01; Mo(s) 5.03 1.32 0.12"}}, "run_times": ["a search for a fragment's poses with the learned potential PET-MAD (68 atoms): 427 s on 16 vCPUs (AMD EPYC).", "a search for a step's saddles with the learned potential PET-MAD (68 atoms): 1,016 s on 16 vCPUs (AMD EPYC).", "rev-vdW-DF2 search for a saddle and its ends in our DFT code, with the learned potential PET-MAD choosing the steps, 3 runs (68 atoms): 564 to 1,060 s each on 16 vCPUs (AMD EPYC).", "rev-vdW-DF2 relaxation of a slab in our DFT code (64 atoms): 29 s on 16 vCPUs (AMD EPYC).", "rev-vdW-DF2 single point on a slab in our DFT code, with a search for lower electronic states, 3 runs (64 to 68 atoms): 19 to 452 s each on 16 vCPUs (AMD EPYC).", "r²SCAN+rVV10 single point on a slab in our DFT code, with a search for lower electronic states, 2 runs (64 to 68 atoms): 123 to 206 s each on 16 vCPUs (AMD EPYC).", "optB88-vdW single point on a slab in our DFT code, with a search for lower electronic states, 2 runs (64 to 68 atoms): 37 to 68 s each on 16 vCPUs (AMD EPYC).", "RPBE single point on a slab in our DFT code, with a search for lower electronic states, 2 runs (64 to 68 atoms): 32 to 76 s each on 16 vCPUs (AMD EPYC).", "searches for saddles and their ends with a learned potential, and not DFT (68 atoms): 26 s on one shared H100.", "rev-vdW-DF2 force constants of an adsorbate by finite differences in our DFT code (68 atoms): 470 s on 16 vCPUs (AMD EPYC)."]}